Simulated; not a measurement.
{"formula": "Na3AmI6", "space_group": "C2", "property": "altermagnetism and spin splitting", "method": {"name": "r²SCAN+rVV10", "program": "dft", "known_error": "Its classing of a given order agreed with a second analysis for all 137 antiferromagnets in our tests, so it is as sure as the calculated order and structure."}, "notes": ["These values belong to the calculated collinear order, which may well not be the real one, and another order would have others.", "The values leave out spin–orbit coupling.", "The remaining notes are on the crystal's structure and ground state.", "Nearly all the compounds of Am from which the hull is built are copies of like elements' compounds, so a missing competing phase is likelier than usual.", "A partly filled 5f shell has several states in r²SCAN, and a calculation can end in one that is up to 0.1 eV per atom above the lowest, with another gap and another ranking of the magnetic orders. In our tests against measurement, r²SCAN bound trivalent americium too weakly, by about 0.8 eV for each Am atom, and tetravalent by 0.4. So it can make americium divalent where it really isn't.", "The moments on americium are the spins alone, without the orbital moment. In trivalent americium, the usual kind, the orbital moment cancels the spin, so americium may really have no moment.", "r²SCAN puts the filled 5f levels of americium too high and the empty ones too low, so the real gap may be much wider than r²SCAN's, as it was by 1.5 to 2 eV in our tests of three dioxides.", "r²SCAN+rVV10 can choose the wrong magnetic order, or give one to a crystal that really has none."], "caution": "The crystal's structure or ground state is in some doubt; see the notes after the results.", "structure": {"cell": {"a": 7.866, "b": 13.573, "c": 7.602, "beta": 110.25}, "sites": [["Na", "2a", 0, 0, 0], ["Na", "2a", 0, 0.3361, 0], ["Na", "2b", 0, 0.8365, 0.5], ["Am", "2a", 0, 0.6668, 0], ["I", "4c", 0.2463, 0.8302, 0.2487], ["I", "4c", 0.2444, 0.6683, 0.7561], ["I", "4c", 0.2476, 0.5047, 0.249]], "relaxed_in": "r²SCAN+rVV10", "starting_structure": "a guess, made by putting other elements into another crystal's structure, with its cell estimated from like compounds, by learned potentials and a fit to DFT's volumes"}, "values": {"is_altermagnet": false, "largest_spin_moment_within_a_sphere_μB": 6.04}, "ground_state": {"method": "r²SCAN+rVV10", "program": "dft", "energy_above_hull_meV_per_atom": 19, "magnetic_order": "antiferromagnetic", "kind_of_order_is_decided_in_this_method": false}, "notes_on_the_results": {"notes": ["In the calculated order, spins are opposed in all of the Am–Am pairs at 7.60 Å and in half at 7.84 Å. The real crystal's pattern can be another.", "It isn't an altermagnet, since a translation takes one spin's atoms to the other's, which makes the two spins' bands the same at every k-point. None of the orders that were searched is one.", "The remaining notes are on the crystal's structure and ground state.", "The magnetic order is undecided, since the lowest states are too close to rank with confidence. The spins lie 7.6 Å or more apart and hardly couple, so they would be paramagnetic at all but the lowest temperatures.", "The gap depends on the order: in r²SCAN+rVV10 and on the same k-points, another state, with a net moment of 6.0 μB per formula unit, has a gap that is 0.14 eV narrower.", "The ground state's band edges weren't searched for again with spin–orbit coupling, so its gap with that may be too wide."]}}